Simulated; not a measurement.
{"series": "Films of PdCu3 (space group Pm-3m) with diffuse faces", "what_changes": "the face and the current's direction", "about": "These values are gathered from the members' own records, and the series may have further members that aren't given here. A pair of members is compared in the methods that have both. The methods disagree on it if two put it in opposite orders, each by more than any stated margin, and it's otherwise too close to tell if one is within that margin. Signs are counted likewise. A percentage is null where the mean size is within the margin. Agreement between methods doesn't show that they're right.", "quantities": [{"quantity": "the resistivity at 10 nm and 295 K, in µΩ cm", "methods_and_checks": ["Plane-wave PAW DFT, on perfect crystals, each at its functional's own 0 K lattice. Each film or square line is a flawless single crystal at 295 K, with the bulk's bands, and with walls that are assumed to scatter every electron diffusely. Grain boundaries, liners, surface states and confinement are left out, so the narrowest widths only show that model's limit. It's solved in the relaxation-time approximation, in which each state takes the transport time of the nearest patch of the Fermi surface in the bulk's full Boltzmann solution for scattering by phonons. A mean is over 192 evenly spread orientations, as for long grains in series. This model passed its lab check on elemental metals' films. With diffuse faces the main method differed from 16 measured rises in resistivity of thin single-crystal films, of 6 elemental metals and nearly all from one laboratory, by 39% on average (12 too low), where our limit for passing is 50%, and gave about half of the one magnet's. It differed from 12 less certain values by a factor of 1.5 on average. An earlier study of this model missed a stricter limit on more films. Lines are unchecked. No compound has a firm check. The indices count a conventional cell whose a, b and c are 3.67, 3.67 and 3.67 Å."], "members": [{"member": "(001), with the current along [100]", "r²SCAN": 5.79, "PBEsol": 5.59, "RPBE": 6.65, "r²SCAN with spin–orbit coupling": 5.94}, {"member": "(001), with the current at right angles to [100]", "r²SCAN": 5.79, "PBEsol": 5.59, "RPBE": 6.65, "r²SCAN with spin–orbit coupling": 5.94}, {"member": "(110), with the current along [001]", "r²SCAN": 7.13, "PBEsol": 6.93, "RPBE": 7.9, "r²SCAN with spin–orbit coupling": 7.27}, {"member": "(110), with the current at right angles to [001]", "r²SCAN": 8.06, "PBEsol": 7.79, "RPBE": 8.95, "r²SCAN with spin–orbit coupling": 8.31}, {"member": "(111), with the current along [10-1]", "r²SCAN": 6.78, "PBEsol": 6.5, "RPBE": 7.63, "r²SCAN with spin–orbit coupling": 6.99}, {"member": "(111), with the current at right angles to [10-1]", "r²SCAN": 6.78, "PBEsol": 6.5, "RPBE": 7.63, "r²SCAN with spin–orbit coupling": 6.99}], "agreement": {"margin": 0.07, "all methods": {"on_each_member's_sign": {"agree": 6, "disagree": 0}, "on_each_pair's_order": {"agree": 13, "disagree": 0, "too_close_to_tell": 2}}, "PBEsol against r²SCAN": {"on_each_member's_sign": {"agree": 6, "disagree": 0}, "on_each_pair's_order": {"agree": 13, "disagree": 0, "too_close_to_tell": 2}, "mean_difference": -0.238, "mean_absolute_difference_as_percent_of_the_mean_size": 3.5, "mean_absolute_difference_in_changes_between_members_as_percent_of_their_mean_size": 4.6}, "RPBE against r²SCAN": {"on_each_member's_sign": {"agree": 6, "disagree": 0}, "on_each_pair's_order": {"agree": 13, "disagree": 0, "too_close_to_tell": 2}, "mean_difference": 0.847, "mean_absolute_difference_as_percent_of_the_mean_size": 12.6, "mean_absolute_difference_in_changes_between_members_as_percent_of_their_mean_size": 4.2}, "r²SCAN with spin–orbit coupling against r²SCAN": {"on_each_member's_sign": {"agree": 6, "disagree": 0}, "on_each_pair's_order": {"agree": 13, "disagree": 0, "too_close_to_tell": 2}, "mean_difference": 0.185, "mean_absolute_difference_as_percent_of_the_mean_size": 2.8, "mean_absolute_difference_in_changes_between_members_as_percent_of_their_mean_size": 5.1}}}]}